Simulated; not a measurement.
{"formula": "SrLa2Te4", "space_group": "I-42d", "property": "orbital make-up of the electronic states", "method": {"name": "r²SCAN+rVV10, with Löwdin's projections of the states", "program": "our DFT code", "known_error": "In our tests on 61 crystals, our DFT code and VASP agreed within 0.05 eV on a centre and 1 point on a share nine times in ten, but another choice of orbitals often changes a share by 10 to 60% of itself, and typically moves a centre by 0.1 eV, or by 0.3 for an early metal's d and 0.7 for a metal's p."}, "notes": ["Our DFT code projects the states on free atoms' orbitals, made orthogonal by Löwdin's method, and our own script averages over energy, so counts and shares are approximate.", "A shell's centre is the mean energy of the middle 80% of its filled states, over all its element's atoms, and its marks are the means around their 10% and 90% points. Its count includes its share of the bonds, so a formally empty shell has one too.", "Energies are from the valence-band top, and states are counted down to −12 eV, or −17 for La 5d, Te 5s and Te 5p. A shell may have gaps between its marks, so its centre is a mean and needn't be a level. Weight in a distant band can pull a mark far out, and the centre too.", "The shares of the highest filled and the lowest empty state are means over any states that are degenerate with them. Those within 0.3 eV can differ, since a flatter band nearby can outweigh that state.", "The rest of the states lies in shells that aren't named, such as most elements' outer s, or in no orbital, as between the atoms. Most metals' empty p shells aren't projected on, so their neighbours' counts and shares take in part of that weight.", "The empty d shell of Sr is projected on for the shares, and not for the counts.", "The d shells of Sr and La are wide enough to take in part of the neighbours' states, so their weight in the filled states can be too high.", "The f shell of La is empty in the free atom, so its count is mixed in from other states, and its weight in the filled states depends much on the projection.", "r²SCAN puts the empty f levels of La too low, so their share of the lowest empty states can be too high.", "These states are calculated without spin–orbit coupling, which would split Te 5p.", "The remaining notes are on the crystal's structure and ground state.", "The gap in r²SCAN+rVV10 is typically 20 to 30% too narrow, by our tests.", "With spin–orbit coupling a gap in r²SCAN+rVV10 is usually too narrow, so it needn't be nearer the real one than the gap without."], "structure": {"cell": {"a": 9.743, "c": 9.747}, "sites": [["Sr", "4a", 0, 0, 0], ["La", "8d", 0.3722, 0.25, 0.125], ["Te", "16e", 0.0759, 0.1741, 0.3049]], "relaxed_in": "r²SCAN+rVV10", "starting_structure": "a calculated one, made by putting other elements into a structure from the Materials Project or the Crystallography Open Database and relaxing it with the learned potential PET-OMat"}, "values": {"filled_shells": {"La 5d": {"electrons_per_atom": 1.9, "centre_eV": null, "lower_mark_eV": null, "upper_mark_eV": -0.7}, "La 4f": {"electrons_per_atom": 0.2, "centre_eV": -1.14, "lower_mark_eV": -3.6, "upper_mark_eV": -0.2}, "Te 5s": {"electrons_per_atom": 1.7, "centre_eV": -10.27, "lower_mark_eV": -10.8, "upper_mark_eV": -9.4}, "Te 5p": {"electrons_per_atom": 4.7, "centre_eV": -1.91, "lower_mark_eV": -3.3, "upper_mark_eV": -0.5}}, "shares_within_0.3_eV_of_the_valence_band_top_percent": {"Te 5p": 83, "La 5d": 6, "La 4f": 5, "Sr 4d": 3, "the rest": 2}, "shares_within_0.3_eV_of_the_conduction_band_bottom_percent": {"La 5d": 60, "La 4f": 21, "Sr 4d": 8, "Te 5p": 5, "Te 5s": 1, "the rest": 6}, "shares_of_the_highest_filled_state_percent": {"Te 5p": 87, "La 4f": 5, "La 5d": 3, "Sr 4d": 2, "the rest": 2}, "shares_of_the_lowest_empty_state_percent": {"La 5d": 70, "Sr 4d": 11, "La 4f": 8, "Te 5p": 4, "the rest": 7}}, "ground_state": {"method": "r²SCAN+rVV10", "program": "our DFT code", "energy_above_hull_meV_per_atom": 0, "magnetic_order": "none"}, "notes_on_the_results": {"notes": ["Part of La 5d lies far down, among the s bands, which pull its lower mark down to −8.7 eV, and can pull its centre too, which comes out at −2.50 eV, so neither is given as a value."]}, "run_times": {"this_property": ["Our DFT code, r²SCAN+rVV10 single point with density of states, 2 runs (14 atoms, 4×4×4 k-mesh, 8×8×8 k-mesh for the density of states): 57 s to 1.7 min each on 16 vCPUs (AMD EPYC).", "Of these, the runs added for the analysis of the shells (methods run: r²SCAN+rVV10) used 15 vCPU-minutes.", "Of these, the runs added for the analysis of the band edges (methods run: r²SCAN+rVV10) used 28 vCPU-minutes.", "A calculation may also rest on runs that weren't added for it."]}}